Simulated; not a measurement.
{"formula": "BaCu2Ge2O7", "space_group": "Pnma", "property": "electric field gradients and quadrupole couplings", "method": {"name": "r²SCAN+U (U = 3 eV on Cu)", "program": "dft", "known_error": "In our tests on 74 crystals, none a known magnet or with a U, 83 quadrupole couplings lay typically 10% from the measured ones, but small ones can be far off, and in four salts with nearly degenerate d orbitals Fe's Mössbauer splittings were mostly 1.6 to 3 times too large."}, "notes": ["The gradients are for atoms at rest. Vzz is the tensor's principal value of largest size. A coupling is the size of eQVzz/h, for the isotope's tabulated quadrupole moment Q (Stone, IAEA, INDC(NDS)-0833, 2021). A site's number counts its element's sites in the structure's order.", "The gradients are those of the magnetic state, whose order, uneven filling of the orbitals or slight distortion can give a site a gradient or an asymmetry that the structure's symmetry forbids. Where it makes a site's atoms differ, the largest is given. An NQR line leaves out the hyperfine field of that order, which would split it.", "The remaining notes are on the crystal's structure and ground state.", "In our tests on ten oxides and oxychlorides of divalent Cu, the gap in r²SCAN with a U missed measured ones by 0.4 eV on average, and was from 1.0 too narrow to 0.4 too wide.", "r²SCAN+U can choose the wrong magnetic order, or give one to a crystal that really has none."], "caution": "The crystal's structure or ground state is in some doubt; see the notes after the results.", "values": {"sites": {"Ba": {"Vzz_1e21_V_per_m2": -7.39, "asymmetry": 0.2, "isotope": "137Ba", "quadrupole_coupling_size_MHz": 42.2, "highest_NQR_line_MHz": 21.2}, "Cu": {"Vzz_1e21_V_per_m2": -8.08, "asymmetry": 0.31, "Vzz_axis": "at 82° to its shortest bond (to O)", "isotope": "63Cu", "quadrupole_coupling_size_MHz": 43.0, "highest_NQR_line_MHz": 21.8}, "Ge": {"Vzz_1e21_V_per_m2": 7.95, "asymmetry": 0.71, "isotope": "73Ge", "quadrupole_coupling_size_MHz": 37.7, "highest_NQR_line_MHz": 6.02}, "O1": {"Vzz_1e21_V_per_m2": 9.76, "asymmetry": 0.61, "isotope": "17O", "quadrupole_coupling_size_MHz": 6.04, "highest_NQR_line_MHz": 1.71}, "O2": {"Vzz_1e21_V_per_m2": 8.16, "asymmetry": 0.67, "isotope": "17O", "quadrupole_coupling_size_MHz": 5.05, "highest_NQR_line_MHz": 1.41}, "O3": {"Vzz_1e21_V_per_m2": -10.4, "asymmetry": 0.41, "isotope": "17O", "quadrupole_coupling_size_MHz": 6.44, "highest_NQR_line_MHz": 1.87}, "O4": {"Vzz_1e21_V_per_m2": 8.09, "asymmetry": 0.61, "isotope": "17O", "quadrupole_coupling_size_MHz": 5.01, "highest_NQR_line_MHz": 1.41}}}, "structure": {"cell": {"a": 7.064, "b": 13.4, "c": 7.055}, "sites": [["Ba", "4c", 0.0201, 0.25, 0.0512], ["Cu", "8d", 0.2171, 0.5048, 0.7967], ["Ge", "8d", 0.0085, 0.1303, 0.5268], ["O", "4c", 0.3976, 0.25, 0.9968], ["O", "8d", 0.0731, 0.1152, 0.7627], ["O", "8d", 0.1776, 0.5479, 0.5346], ["O", "8d", 0.1882, 0.1352, 0.3563]], "relaxed_in": "r²SCAN+U (U = 3 eV on Cu)", "starting_structure": "a measured one from the Crystallography Open Database"}, "ground_state": {"method": "r²SCAN+U", "program": "dft", "energy_above_hull_meV_per_atom": 0, "magnetic_order": "antiferromagnetic"}, "notes_on_the_results": {"notes": ["By Löwdin's projections, Cu's d orbitals hold 9.28 electrons, and dxy + dx²−y² − (dxz + dyz)/2 − dz² is −0.61, with z along the axis of Vzz. These counts move charge from anions to cations, so they compare only between sites with like neighbours, and to about 0.03 electron. A positive imbalance makes Vzz more positive, but uneven p orbitals, which aren't counted, often outweigh it.", "The remaining notes are on the crystal's structure and ground state.", "The electrons with a U may settle in several states, and this is the lowest that a search found in this cell."]}, "run_times": {"this_property": ["r²SCAN+U single point with electric field gradients (48 atoms, 64 k-points, spin-polarised): 2.4 min on 16 vCPUs (AMD EPYC).", "r²SCAN+U single point (48 atoms, 64 k-points, spin-polarised): 3.0 min on 16 vCPUs (AMD EPYC).", "Together these used 86 vCPU-minutes."]}}